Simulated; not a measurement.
{"property": "energy of a planar fault", "host": "Si", "host_structure": "diamond-cubic", "fault": "intrinsic stacking fault on (1 1 1)", "condition": "2×10²⁰ free electrons per cm³", "series": ["The intrinsic stacking fault on (1 1 1) in diamond-cubic Si, by free carriers"], "definition": "The energy is the excess over the perfect crystal, for each unit of the fault's area. The carriers have a uniform background of opposite charge in place of dopants, in the neutral crystal's lattice. The smearing weakens their binding, and a deep level can draw only on the carriers of this short cell.", "method": "r²SCAN, with plane waves and PAW, in a periodic cell of 28 atoms with no vacuum, and one fault in its 44 Å. The stacking defines the structure, so none was searched for. The atoms and the cell relaxed along the normal, keeping the threefold symmetry. The plane waves faded out smoothly about a cutoff of 300 eV, with Gaussian smearing of 0.1 eV, and energies are taken to zero width. It was relaxed on 13×13×1 k-points, and its energy is on 26×26×2. The DFT code's search for lower electronic states ran on each final structure, and included magnetic ones. HSE06, PBEsol and LDA repeated it as single points on r²SCAN's structures, at 300, 300 and 300 eV. The structures were scaled by 0.998 for PBEsol and 0.992 for LDA, which brings the pure host to that functional's own volume. HSE06 took the coarser mesh, and its energies add r²SCAN's change from that to the finer one. There is no spin–orbit coupling, and no vibration or temperature. Neighbours are listed out to 2.88 Å, or to 1.22 times the nearest one's distance if that is more.", "known_errors": "Against measured intrinsic, I2 and single Shockley faults in 20 semiconductors, the median error was 10% (6 mJ/m²) in r²SCAN, 11% in HSE06, 18% in PBEsol and 29% in LDA. r²SCAN missed by a factor of 1.7 to 4.6 in ZnO, where it was low, and in GaN, InN, BeO, ZnS and ZnSe, where it was high. Other stackings' energies weren't checked. Cells half as long again moved 14 faults' energies by 1.2 mJ/m² (0.5%) on average, and at most by 9 (2.5%). The effect of strain or of carriers hasn't been checked against measurements.", "fault_energy_mJ_per_m2": {"r2SCAN": 56.9, "HSE06": 55.1, "PBEsol": 36.7, "LDA": 38.4}, "agreement": "The methods agree on the sign. They span 20.2, or 43% of their mean size.", "at_the_fault_r2SCAN": {"energy_for_each_cell_of_the_plane_meV": 45.6, "area_of_that_cell_ang2": 12.84, "on_the_coarser_mesh_mJ_per_m2": 53.6, "expansion_along_the_normal_ang": 0.034, "layers_by_cubic_or_hexagonal_stacking": "cccccchhcccccc", "nearest_inequivalent_atoms": [{"element": "Si", "height_ang": -3.56, "stacking": "cubic", "neighbours_ang": "4 Si at 2.358", "bader_charge_e": 0.0}, {"element": "Si", "height_ang": -2.77, "stacking": "hexagonal", "neighbours_ang": "3 Si at 2.359, 1 Si at 2.374", "bader_charge_e": -0.01}, {"element": "Si", "height_ang": -0.4, "stacking": "hexagonal", "neighbours_ang": "3 Si at 2.360, 1 Si at 2.374", "bader_charge_e": -0.01}]}, "perfect_crystal_r2SCAN": {"space_group": "Fd-3m (227)", "unstrained_cell_to_which_the_indices_refer": {"a_ang": 5.444, "b_ang": 5.444, "c_ang": 5.444, "alpha": 90.0, "beta": 90.0, "gamma": 90.0}, "bulk_modulus_at_fixed_shape_and_sites_GPa": 97, "unstrained_gap_eV": 0.77, "atoms": [{"element": "Si", "neighbours_ang": "4 Si at 2.358", "bader_charge_e": 0.0}]}, "structure_r2SCAN": {"space_group": "P-3m1 (164)", "cell_ang": [[3.85, 0.0, 0.0], [1.925, 3.334, 0.0], [0.0, 0.0, 44.041]], "atoms_ang": ["Si 0.000 0.000 -0.017", "Si 0.000 0.000 2.341", "Si 3.850 2.223 3.126", "Si 3.850 2.223 5.484", "Si 1.925 1.111 6.269", "Si 1.925 1.111 8.627", "Si 0.000 0.000 9.412", "Si 0.000 0.000 11.770", "Si 3.850 2.223 12.555", "Si 3.850 2.223 14.912", "Si 1.925 1.111 15.697", "Si 1.925 1.111 18.052", "Si 0.000 0.000 18.841", "Si 0.000 0.000 21.215", "Si 1.925 1.111 22.007", "Si 1.925 1.111 24.381", "Si 0.000 0.000 25.169", "Si 0.000 0.000 27.525", "Si 3.850 2.223 28.310", "Si 3.850 2.223 30.667", "Si 1.925 1.111 31.452", "Si 1.925 1.111 33.810", "Si 0.000 0.000 34.595", "Si 0.000 0.000 36.953", "Si 3.850 2.223 37.738", "Si 3.850 2.223 40.096", "Si 1.925 1.111 40.881", "Si 1.925 1.111 43.239"]}, "run_times": ["r²SCAN relaxation of the perfect crystal, in the DFT code (2 atoms): 6 s on 8 vCPUs (AMD EPYC).", "r²SCAN relaxation of a fault, with single points of it and of the perfect crystal, in the DFT code (28 atoms): 83 s on 16 vCPUs (AMD EPYC).", "HSE06 single points on r²SCAN's structures, in the DFT code (28 atoms): 20 s on one H200.", "PBEsol search for the perfect crystal's volume, in the DFT code (2 atoms): 4 s on 8 vCPUs (AMD EPYC).", "PBEsol single points on r²SCAN's structures, in the DFT code (28 atoms): 44 s on 16 vCPUs (AMD EPYC).", "LDA search for the perfect crystal's volume, in the DFT code (2 atoms): 4 s on 8 vCPUs (AMD EPYC).", "LDA single points on r²SCAN's structures, in the DFT code (28 atoms): 40 s on 16 vCPUs (AMD EPYC)."]}